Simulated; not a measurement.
{"formula": "Ba2Ru3O8", "space_group": "C2/m", "property": "infrared spectrum", "method": {"name": "r²SCAN, from the harmonic vibrations at Γ and the Born charges, with those charges from Berry phases, and with the electronic permittivity in HSE06", "program": "dft", "known_error": "In our tests of r²SCAN on 200 measured infrared and Raman lines of 41 crystals, half of the frequencies were within 1.6% and nine in ten within 7%, soft ones worst, but no intensity was compared with a measurement; none of those tests was on a magnet."}, "notes": ["In our tests HSE06's electronic permittivity was 5% below the measured one in MnO, and 7 to 25% below PBEsol+U's in four oxides.", "By symmetry, the optical modes are 10Ag + 8Bg, seen in Raman spectra alone; and 7Au + 11Bu, seen in infrared spectra alone.", "Only a few kinds of bond are examined in naming a mode's motion, so it may also stretch others.", "The magnetic order has less symmetry than the atoms, and the modes are averaged over its domains, so any splitting that it causes is left out.", "The lines are at their harmonic, transverse frequencies. Stability away from Γ wasn't calculated. Intensities are areas, averaged over directions and for a mole of the formula as it's written. A relative one has the largest as 100, and is null where symmetry forbids the line. Brackets give the direction of the field that is absorbed. Only the main shares of the kinetic energy are given.", "The remaining notes are on the crystal's structure and ground state.", "r²SCAN can choose the wrong magnetic order, or give one to a crystal that really has none."], "caution": "Some of these results are doubtful; see the notes after them.", "values": {"infrared_active_lines": 18, "strongest_line_cm-1": 482, "its_intensity_km_per_mol": 3930, "total_intensity_km_per_mol": 12376, "highest_polar_longitudinal_frequency_cm-1": 670, "lines": [{"frequency_cm-1": 100, "symmetry": "Au (∥ b)", "relative_intensity": 2, "raman_active": false, "kinetic_energy": "Ba 57%, Ru 33%"}, {"frequency_cm-1": 102, "symmetry": "Bg", "relative_intensity": null, "raman_active": true, "kinetic_energy": "Ba 82%"}, {"frequency_cm-1": 104, "symmetry": "Ag", "relative_intensity": null, "raman_active": true, "kinetic_energy": "Ba 98%"}, {"frequency_cm-1": 110, "symmetry": "Bu (⊥ b)", "relative_intensity": 2, "raman_active": false, "kinetic_energy": "Ba 58%, Ru 32%"}, {"frequency_cm-1": 112, "symmetry": "Ag", "relative_intensity": null, "raman_active": true, "kinetic_energy": "Ba 99%"}, {"frequency_cm-1": 134, "symmetry": "Bu (⊥ b)", "relative_intensity": 8, "raman_active": false, "kinetic_energy": "Ba 49%, Ru 26%, O 25%"}, {"frequency_cm-1": 161, "symmetry": "Bg", "relative_intensity": null, "raman_active": true, "kinetic_energy": "O 50%, Ru 38%"}, {"frequency_cm-1": 170, "symmetry": "Bu (⊥ b)", "relative_intensity": 3, "raman_active": false, "kinetic_energy": "Ru 72%, O 18%"}, {"frequency_cm-1": 197, "symmetry": "Bg", "relative_intensity": null, "raman_active": true, "kinetic_energy": "Ru 81%, O 17%"}, {"frequency_cm-1": 214, "symmetry": "Au (∥ b)", "relative_intensity": 0, "raman_active": false, "kinetic_energy": "Ru 85%"}, {"frequency_cm-1": 238, "symmetry": "Bg", "relative_intensity": null, "raman_active": true, "kinetic_energy": "O 62%, Ru 34%"}, {"frequency_cm-1": 250, "symmetry": "Ag", "relative_intensity": null, "raman_active": true, "kinetic_energy": "O 94%"}, {"frequency_cm-1": 257, "symmetry": "Bu (⊥ b)", "relative_intensity": 0, "raman_active": false, "kinetic_energy": "O 57%, Ru 41%"}, {"frequency_cm-1": 296, "symmetry": "Au (∥ b)", "relative_intensity": 6, "raman_active": false, "kinetic_energy": "O 97%"}, {"frequency_cm-1": 311, "symmetry": "Bu (⊥ b)", "relative_intensity": 23, "raman_active": false, "kinetic_energy": "O 75%, Ru 25%"}, {"frequency_cm-1": 315, "symmetry": "Ag", "relative_intensity": null, "raman_active": true, "kinetic_energy": "Ru 61%, O 38%"}, {"frequency_cm-1": 315, "symmetry": "Bg", "relative_intensity": null, "raman_active": true, "kinetic_energy": "O 89%", "motion": "stretches Ru–O"}, {"frequency_cm-1": 360, "symmetry": "Bu (⊥ b)", "relative_intensity": 3, "raman_active": false, "kinetic_energy": "Ru 51%, O 48%"}, {"frequency_cm-1": 363, "symmetry": "Ag", "relative_intensity": null, "raman_active": true, "kinetic_energy": "O 77%, Ru 23%"}, {"frequency_cm-1": 398, "symmetry": "Ag", "relative_intensity": null, "raman_active": true, "kinetic_energy": "O 94%", "motion": "stretches Ru–O"}, {"frequency_cm-1": 402, "symmetry": "Bu (⊥ b)", "relative_intensity": 11, "raman_active": false, "kinetic_energy": "O 84%, Ru 16%", "motion": "stretches Ru–O"}, {"frequency_cm-1": 406, "symmetry": "Bg", "relative_intensity": null, "raman_active": true, "kinetic_energy": "O 93%", "motion": "stretches Ru–O"}, {"frequency_cm-1": 409, "symmetry": "Au (∥ b)", "relative_intensity": 2, "raman_active": false, "kinetic_energy": "O 96%", "motion": "stretches Ru–O"}, {"frequency_cm-1": 461, "symmetry": "Au (∥ b)", "relative_intensity": 93, "raman_active": false, "kinetic_energy": "O 79%, Ru 21%", "motion": "stretches Ru–O"}, {"frequency_cm-1": 477, "symmetry": "Bu (⊥ b)", "relative_intensity": 14, "raman_active": false, "kinetic_energy": "O 86%", "motion": "stretches Ru–O"}, {"frequency_cm-1": 482, "symmetry": "Bu (⊥ b)", "relative_intensity": 100, "raman_active": false, "kinetic_energy": "O 86%", "motion": "stretches Ru–O"}, {"frequency_cm-1": 484, "symmetry": "Bg", "relative_intensity": null, "raman_active": true, "kinetic_energy": "O 88%", "motion": "stretches Ru–O"}, {"frequency_cm-1": 503, "symmetry": "Bg", "relative_intensity": null, "raman_active": true, "kinetic_energy": "O 95%", "motion": "stretches Ru–O"}, {"frequency_cm-1": 512, "symmetry": "Au (∥ b)", "relative_intensity": 21, "raman_active": false, "kinetic_energy": "O 93%", "motion": "stretches Ru–O"}, {"frequency_cm-1": 513, "symmetry": "Ag", "relative_intensity": null, "raman_active": true, "kinetic_energy": "O 99%", "motion": "stretches Ru–O"}, {"frequency_cm-1": 524, "symmetry": "Ag", "relative_intensity": null, "raman_active": true, "kinetic_energy": "O 98%", "motion": "stretches Ru–O"}, {"frequency_cm-1": 528, "symmetry": "Bu (⊥ b)", "relative_intensity": 14, "raman_active": false, "kinetic_energy": "O 83%, Ru 16%", "motion": "stretches Ru–O"}, {"frequency_cm-1": 537, "symmetry": "Bu (⊥ b)", "relative_intensity": 11, "raman_active": false, "kinetic_energy": "O 92%", "motion": "stretches Ru–O"}, {"frequency_cm-1": 547, "symmetry": "Au (∥ b)", "relative_intensity": 2, "raman_active": false, "kinetic_energy": "O 97%", "motion": "stretches Ru–O"}, {"frequency_cm-1": 602, "symmetry": "Ag", "relative_intensity": null, "raman_active": true, "kinetic_energy": "O 99%", "motion": "stretches Ru–O"}, {"frequency_cm-1": 617, "symmetry": "Ag", "relative_intensity": null, "raman_active": true, "kinetic_energy": "O 99%", "motion": "stretches Ru–O"}]}, "structure": {"cell": {"a": 12.1, "b": 6.38, "c": 5.374, "beta": 110.41}, "sites": [["Ba", "4i", 0.2828, 0, 0.822], ["Ru", "2a", 0, 0, 0], ["Ru", "4h", 0, 0.2553, 0.5], ["O", "4i", 0.0884, 0, 0.3999], ["O", "4i", 0.402, 0, 0.5134], ["O", "8j", 0.0894, 0.2137, 0.8784]], "relaxed_in": "r²SCAN", "starting_structure": "a calculated one from the Alexandria database"}, "ground_state": {"method": "r²SCAN", "program": "dft", "energy_above_hull_meV_per_atom": 67, "magnetic_order": "antiferromagnetic"}, "notes_on_the_results": {"notes": ["The second strongest line, at 461 cm⁻¹, is 93% as strong as the strongest, so a small error could make them change places.", "The Born charges, as means over directions and each element's atoms, are 2.97 for Ba, 4.35 for Ru and −2.38 for O. A line's dipole needn't follow from the mean Born charges, since their principal values run from 2.43 to 3.96 for Ba, from 1.50 to 7.73 for Ru and from −3.91 to −1.06 for O.", "The remaining notes are on the crystal's structure and ground state.", "In its magnetic order, a distortion strains the crystal by up to 0.4% and shifts atoms by up to 0.03 Å, which is averaged out in the structure that is given.", "Without a U, the gap in r²SCAN of a compound with moments on an open d shell can be several times too narrow.", "The ground state leaves out spin–orbit coupling, which is strong on Ru, and can change or remove the moments, and with them the order and any gap."]}, "run_times": {"this_property": ["r²SCAN finite-difference Γ-point phonons with their ground state (26 atoms, 105 k-points, spin-polarised): 2.0 h on 16 vCPUs (AMD EPYC).", "r²SCAN single point with Berry-phase polarisation, 40 runs (26 atoms, 168 k-points, spin-polarised): 4.5 to 9.8 min each on 16 vCPUs (AMD EPYC), summing to 5.2 h.", "HSE06 single point (26 atoms, 24 k-points, spin-polarised): 76 s on 16 vCPUs (AMD EPYC).", "HSE06 DFPT permittivity and Born charges with their ground state (26 atoms, 24 k-points, spin-polarised): 74 min on 32 vCPUs (AMD EPYC).", "Together these used 154 vCPU-hours."]}}